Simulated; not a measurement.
{"formula": "Sc2MnPt3Si4", "space_group": "P-4m2", "property": "electric field gradients and quadrupole couplings", "method": {"name": "r²SCAN", "program": "dft", "known_error": "These runs use the DFT code's usual PAW data, as the ground state did."}, "notes": ["The gradients are for atoms at rest. Vzz is the tensor's principal value of largest size. A coupling is the size of eQVzz/h, for the isotope's tabulated quadrupole moment Q (Stone, IAEA, INDC(NDS)-0833, 2021). A site's number counts its element's sites in the structure's order.", "Spin–orbit coupling is left out, which can move the gradients at and beside Pt. In our tests it moved some heavy elements' by next to nothing, and Bi's in Bi₂Se₃ by over half.", "The remaining notes are on the crystal's structure and ground state.", "r²SCAN can give a metal moments that are too large, or that the real one lacks, and can choose the wrong order."], "caution": "Some of these results are doubtful; see the notes after them.", "structure": {"cell": {"a": 3.867, "c": 10.719}, "sites": [["Sc", "2g", 0, 0.5, 0.234], ["Mn", "1a", 0, 0, 0], ["Pt", "1b", 0.5, 0.5, 0], ["Pt", "2g", 0, 0.5, 0.6363], ["Si", "1c", 0.5, 0.5, 0.5], ["Si", "1d", 0, 0, 0.5], ["Si", "2g", 0, 0.5, 0.856]], "relaxed_in": "r²SCAN", "starting_structure": "a calculated one from the Alexandria database"}, "values": {"sites": {"Sc": {"Vzz_1e21_V_per_m2": 1.96, "asymmetry": 0.4, "isotope": "45Sc", "quadrupole_coupling_size_MHz": 10.4, "highest_NQR_line_MHz": 2.2}, "Mn": {"Vzz_1e21_V_per_m2": 1.48, "asymmetry": 0.83, "isotope": "55Mn", "quadrupole_coupling_size_MHz": 11.8, "highest_NQR_line_MHz": 3.22}, "Pt1": {"Vzz_1e21_V_per_m2": -1.33, "asymmetry": 0.25, "Vzz_axis": "at right angles to c"}, "Pt2": {"Vzz_1e21_V_per_m2": -16.7, "asymmetry": 0.25, "Vzz_axis": "along c (towards a neighbouring Si)"}, "Si1": {"Vzz_1e21_V_per_m2": -1.89, "asymmetry": 0.05}, "Si2": {"Vzz_1e21_V_per_m2": -2.17, "asymmetry": 0.04}, "Si3": {"Vzz_1e21_V_per_m2": 1.97, "asymmetry": 0.23}}}, "ground_state": {"method": "r²SCAN", "program": "dft", "energy_above_hull_meV_per_atom": 19, "magnetic_order": "antiferromagnetic"}, "notes_on_the_results": {"notes": ["By Löwdin's projections in the DFT code, Pt1's d orbitals hold 8.96 electrons, and dxy + dx²−y² − (dxz + dyz)/2 − dz² is −0.01, with z along the axis of Vzz; Pt2's d orbitals hold 8.96 electrons, and dxy + dx²−y² − (dxz + dyz)/2 − dz² is +0.04, with z along the axis of Vzz. These counts move charge from anions to cations, so they compare only between sites with like neighbours, and to about 0.03 electron. A positive imbalance makes Vzz more positive, but uneven p orbitals, which aren't counted, often outweigh it.", "The gradient at Pt1 and Pt2 is what is left of large parts that cancel.", "At Sc, Mn, Si1, Si2 and Si3, a coarser mesh of k-points may change the gradient by up to a quarter, or by 0.04 × 10²¹ V/m² where it is small.", "We haven't compared a gradient at Pt1 and Pt2 with measurement, so the known error doesn't cover it.", "The gradients are those of the magnetic state, whose order, uneven filling of the orbitals or slight distortion can give a site a gradient or an asymmetry that the structure's symmetry forbids. Where it makes a site's atoms differ, the largest is given. Vzz runs from −16.7 to −15.7 at Pt2 and from +1.84 to +1.97 at Si3. An NQR line leaves out the hyperfine field of that order, which would split it.", "Where the asymmetry is near 1, Vzz's sign and axis say little.", "The remaining notes are on the crystal's structure and ground state.", "In its magnetic order, a distortion shifts atoms by up to 0.01 Å, which is averaged out in the structure that is given."]}, "run_times": {"this_property": ["r²SCAN single point with electric field gradients (20 atoms, 576 k-points, spin-polarised): 92 s on 16 vCPUs (AMD EPYC).", "r²SCAN single point with electric field gradients on a coarser k-mesh as a check (20 atoms, 320 k-points, spin-polarised): 3.2 min on 16 vCPUs (Intel Xeon).", "r²SCAN single point (20 atoms, 320 k-points, spin-polarised): 2.0 min on 16 vCPUs (Intel Xeon).", "Together these used 1.8 vCPU-hours."]}}